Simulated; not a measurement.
{"formula": "Er3Ni6Si2", "space_group": "Im-3m", "property": "orbital make-up of the electronic states", "method": {"name": "r²SCAN, with Löwdin's projections of the states", "program": "our DFT code", "known_error": "In our tests on 61 crystals, our DFT code and VASP agreed within 0.05 eV on a centre and 1 point on a share nine times in ten, but another choice of orbitals often changes a share by 10 to 60% of itself, and typically moves a centre by 0.1 eV, or by 0.3 for an early metal's d and 0.7 for a metal's p."}, "notes": ["Our DFT code projects the states on free atoms' orbitals, made orthogonal by Löwdin's method, and our own script averages over energy, so counts and shares are approximate.", "A shell's centre is the mean energy of the middle 80% of its filled states, over all its element's atoms, and its marks are the means around their 10% and 90% points. Its count includes its share of the bonds, so a formally empty shell has one too.", "Energies are from the Fermi level, and states are counted down to −12 eV, or −17 for Er 5d and Si 3p. A shell may have gaps between its marks, so its centre is a mean and needn't be a level. Weight in a distant band can pull a mark far out, and the centre too.", "Densities of states are of both spins, and are converged to about 5%, except beside narrow peaks and in dips. Those at the Fermi level are averaged over about 0.1 eV, so beside a steep edge they take in its tail.", "The rest of the states lies in shells that aren't named, such as most elements' outer s, or in no orbital, as between the atoms. Most metals' empty p shells aren't projected on, so their neighbours' counts and shares take in part of that weight.", "The d shell of Er is wide enough to take in part of the neighbours' states, so its weight in the filled states and at the Fermi level can be too high.", "The remaining notes are on the crystal's structure and ground state.", "Er is calculated as trivalent, with its 4f electrons held in the core, so their moment and levels are left out. Its PAW file is pslibrary's, regenerated with an added f projector that was set by agreement with VASP."], "structure": {"cell": {"a": 8.65}, "sites": [["Er", "12e", 0.2874, 0, 0], ["Ni", "24h", 0, 0.3304, 0.3304], ["Si", "8c", 0.25, 0.25, 0.25]], "relaxed_in": "r²SCAN", "starting_structure": "a calculated one from the Materials Project"}, "values": {"filled_shells": {"Er 5d": {"electrons_per_atom": 2.3, "centre_eV": -2.67, "lower_mark_eV": -6.5, "upper_mark_eV": -0.5}, "Ni 3d": {"electrons_per_atom": 8.9, "centre_eV": -2.22, "lower_mark_eV": -3.7, "upper_mark_eV": -1.0}, "Si 3p": {"electrons_per_atom": 3.2, "centre_eV": -3.91, "lower_mark_eV": -6.0, "upper_mark_eV": -0.8}}, "states_at_the_fermi_level_per_eV_per_atom": 0.25, "mean_states_per_eV_per_atom_in_ranges_from_the_fermi_level": {"−1.5 to 0 eV": 1.1, "−0.3 to 0 eV": 0.42, "0 to 0.3 eV": 0.82, "0 to 1.5 eV": 0.49}, "shares_at_the_fermi_level_percent": {"Ni 3d": 53, "Er 5d": 20, "Si 3p": 18, "the rest": 9}, "states_at_the_fermi_level_per_eV_per_atom_of_its_element": {"Er 5d": 0.18, "Ni 3d": 0.25, "Si 3p": 0.26}}, "ground_state": {"method": "r²SCAN", "program": "our DFT code", "energy_above_hull_meV_per_atom": 0, "magnetic_order_without_4f_moments": "none"}, "notes_on_the_results": {"notes": ["Within 1.5 eV of the Fermi level the density of states, per eV and atom and averaged over about 0.1 eV, is highest (2.79) at −1.45 eV. Within 1.5 eV of the Fermi level it is lowest (0.20) at +1.10 eV."]}, "run_times": {"this_property": ["Our DFT code, r²SCAN single point with density of states (22 atoms, 6×6×6 k-mesh, 11×11×11 k-mesh for the density of states): 42 s on 16 vCPUs (AMD EPYC)."]}}